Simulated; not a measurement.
{"title": "A matched pair for the selective deposition of HfO₂: Hf(OtBu)₄, with hexyne as the inhibitor, on W(110) and on Si₃N₄", "precursor": "Hf(OtBu)₄ [tetrakis(tert-butoxo)hafnium]", "inhibitor": "hexyne [3-hexyne]", "co-reactant": "H₂O [water]", "series": ["Selective deposition: each precursor, after hexyne [3-hexyne], on two surfaces. The first is bare W(110), and the second is amorphous Si₃N₄ with 4.3 NH₂ and 4.3 NH per nm²", "Selective deposition: Hf(OtBu)₄ [tetrakis(tert-butoxo)hafnium], after each inhibitor, on two surfaces. The first is bare W(110), and the second is amorphous Si₃N₄ with 4.3 NH₂ and 4.3 NH per nm²"], "method": "Plane-wave PAW DFT, on periodic slabs. Learned potentials quenched any glass and proposed the poses and paths, and r²SCAN+rVV10 refined the lowest, so it gives the structures, bond lengths and charges. The other functionals' energies are single points on those structures, with hybrids only where the slab has a gap. A lower pose or path may exist, and only a few sorts of first reaction were searched. On a layer those were up to three sorts at what is left of the surface, and one attack on the inhibitor.", "known_errors": "Such calculations failed our test of whether they predict a measured selectivity. A kinetic rule, which we fixed beforehand, turned their energies into a call of growth on one surface, on the other, or with no selectivity. It was right for 22 of 50 published cases (44%), where always saying “no selectivity” is right for 25. Of the 25 selective cases it got 6 and had 3 backwards, and it called 9 of the other 25 selective. Where all the functionals agreed it was right for 19 of 38. On 24 further cases it got 11, as does that same guess. This tests the slabs, the energies and that rule together, and says nothing of any one energy's accuracy. The simpler comparisons of rates that are given here weren't tested themselves, and neither they nor the methods' agreement should be read as a forecast of whether or where a film grows. Each surface is one small, ideal patch, which is taken to stay as it is. A rate is that of the most reactive site that was found, however scarce, so a face with few such sites can seem as reactive as one with many. Steps, grain boundaries, dirt, later reactions, the precursor's decomposition in the gas and the growth of nuclei are left out, so a ratio of first steps' rates isn't a film's selectivity. This method's transition states missed our check against measurements: r²SCAN+rVV10 put 18 of 19, mostly of small molecules on silicon and metals, lower against the gas than experiments do, and was off by 0.38 eV on average (76% of their mean size, or 3.7 decades in a rate at 250 °C), and rev-vdW-DF2 by 0.30 eV (59%). A second check judged r²SCAN+rVV10's mean errors by pass marks that we fixed beforehand. Its measurements are mostly of small molecules, and its desorptions mostly of weakly bound ones, near 200 K. The 55 free-energy barriers to desorption from metals were 22% off, mostly too high, which passes, but is no better than guessing one value for all (rev-vdW-DF2 was 30% off, mostly too low, and misses). Without Au and Ag r²SCAN+rVV10's error is 32%, which would miss. The 31 on bare oxides and graphite were 18% off, which passes (rev-vdW-DF2 was 29% off, and misses). The 20 prefactors of desorption were 1.5 decades off, mostly too high, which only just passes, but is no better than guessing one value for all. The 16 free-energy barriers to a first reaction on metals were 26% off, mostly too low, which misses (rev-vdW-DF2 was 26% off, mostly too low, and misses). The 14 free-energy barriers to a layer's decomposition on metals were 51% off, mostly too high, which misses, and is no better than guessing one value for all (rev-vdW-DF2 was 50% off, and misses). The worst was four times too high, in a perfect layer that left its fragments no free site, and 3 more layers gave no value. The 10 chances that a precursor reacts at a collision were 4.2 decades off, too high in 8, which misses, and is no better than guessing one value for all (rev-vdW-DF2 was 4.0 decades off, too high in 8, and misses). About half of those references are our estimates from the dose that saturates a face, whereas the calculation is for its best site. The 12 chances that H₂ or CH₄ reacts at a collision with a metal were 1.6 decades off, too high in 12, which passes (rev-vdW-DF2 was 1.0 decades off, too high in 10, and passes). The 43 full layers' densities were 27% off, which misses. On metals the outcome was right for 42 of 43 molecules that react on heating, and 18 of 27 that leave whole, which misses. Another 5 of its slowest cases hadn't ended. No rate was checked for a precursor of Mo, Ru or Hf, on a native oxide, or for any precursor on a layer. The Si₃N₄ slab isn't in its lowest form. The values here count from the slab as it was prepared, unless they say otherwise.", "definitions": "Energies are electronic ones, in eV, with no zero-point term. A binding energy, a top and a reaction energy count from the surface and the molecule apart, and are negative where they lie lower. A reaction's top is its highest saddle, or what stands in for one, and its products may lie higher still. Its barrier is that top above the whole molecule's bound state, as it's given. No barrier was searched between that state and the gas or a path's start, so the desorption barrier is taken as the binding's size. A reaction's values are those of the site where its path was followed, and its product may lie lower at another. A table of the fastest reaction's rates takes each method's own fastest at each temperature. But on a layer each reaction's way in from the gas was followed too, and gives the top where it's the harder step. A layer's loss counts from the intact layer, with any co-reactant apart. It's that of one of the better-held molecules, so a weaker one may go sooner, and the last ones later. A method that has no value for it is given r²SCAN+rVV10's in the fates. Those and the uptakes are a freshly dosed layer's, before any co-reactant. A star marks what is bound to the surface, and ·H a molecule or ligand that has taken up a hydrogen.", "rates": {"about": "Rates are by transition-state theory, from each named method's energies on r²SCAN+rVV10's structures, with a value for each temperature. The spread is the range of the methods' logarithms. rev-vdW-DF2 and optB88-vdW are close kin, so their agreement shows little. Gases are ideal, with their translation, rigid rotation, symmetry number and spin. Calculated vibrations are r²SCAN+rVV10's harmonic ones, of the whole molecule and of the surface's light atoms that it engages. A small imaginary one counts as real, and any under 50 cm⁻¹ is raised to that. Estimated vibrations come from a rule of ours, which turns a gas's rigid motions into soft vibrations and is fitted to calculated ones, so their prefactors are only typical ones. On 919 calculated states, most of them outside that fit, it misses the free energy's thermal part by 12% on average (about 13-fold in a rate at 280 °C), and by far more with bulky ligands, so it's shifted to match a like calculated state where there is one. For a bulky precursor that is bonded or reacting on an insulator's layer, that shift instead comes from fits of ours to how tightly its structure is held, made on about 4,000 calculated states. With each face left out in turn, they miss those states' thermal part by 5% on average (about threefold in a rate at 250 °C). They're less sure in the most crowded states, and at a top that is no saddle. On a conductor's layer the same fits are used, and are less sure, since they were made on insulators. They're corrected there by half of their mean miss on the clean face, for that precursor or else for others. Every site is taken to cover 0.2 nm², to match the calculated one, to ignore its neighbours and to trap each molecule that strikes it while it's empty. Desorption follows from that by detailed balance. “At once” marks a constant over kT/h, about 10¹³ s⁻¹, where this theory fails and no spread is given. A reaction's rate is how fast an unreacted site is converted for good, if that were its only reaction. A product can fall back until its by-product leaves, or until a further step uses it up, which is assumed to take a second. Only the time that a site spends unreacted is counted, so a rate can exceed that step's. A layer's group that leaves as a molecule counts as lost only once it's in the gas. An H atom that splits off an arriving molecule on a metal is assumed not to return. The rate includes the wait for a molecule, so it can't exceed the collisions, and methods that all reach that limit may still differ on the barrier. Tunnelling, other conformers and a weakly bound molecule's free gliding are left out, so the spread isn't the whole error. These are single steps on an ideal face, and not rates of growth.", "celsius": [150, 250, 350], "pressures_Pa": {"precursor": 10, "inhibitor": 100, "co-reactant": 100}}, "surfaces": {"W(110)": {"is": "bare W(110)", "work_function_eV": {"r²SCAN+rVV10": 4.99}}, "Si₃N₄": {"is": "amorphous Si₃N₄ with 4.3 NH₂ and 4.3 NH per nm²", "note": "This is one patch of 1.2 nm² of one glass, whose sites differ from each other and from other patches'. Its top has tetrahedra that share an edge, which may be unusually reactive.", "slab's_band_edges_from_the_vacuum_eV": {"r²SCAN+rVV10": {"highest_filled": -4.53, "lowest_empty": -0.76}, "HSE06-D3(BJ)": {"highest_filled": -5.15, "lowest_empty": -0.75}}}}, "precursor_on_the_clean_surfaces": {"W(110)": {"cell": "1.48 nm², 84 atoms before the gas, 3×3 k-points and 540 eV", "whole_molecule": {"held_by": "4 bonds between its Hf and the face's W and 3 bonds between its O and the face's W", "shortest_distances_Å": {"its Hf to the face's W": 2.77, "its O to the face's W": 2.11}, "its_most_stretched_bond": "Hf–O, by 15%", "bader_charge_of_the_bound_molecule_e": -0.73, "binding_energy_eV": {"r²SCAN+rVV10": -3.39, "rev-vdW-DF2": -2.69, "optB88-vdW": -2.88, "spread": "0.70 eV (21%)"}, "vibrations": "calculated", "desorption": {"log10_prefactor_per_second_at_250_C": 24.3, "log10_rate_constant_per_second": {"r²SCAN+rVV10": [-16.8, -8.9, -3.6], "rev-vdW-DF2": [-8.4, -2.1, 2.1], "optB88-vdW": [-10.8, -4.0, 0.5], "spread": [8.4, 6.8, 5.7]}}}, "fastest_reaction_by_r²SCAN+rVV10_at_250_C": {"equation": "Hf(OtBu)₄ → C₁₆H₃₅HfO₄* + H*, by C–H scission", "sort": "scission of one of its C–H bonds", "lengths_at_its_top_Å": {"C–H, parting": 1.47}, "bader_charge_of_the_gas's_atoms_at_its_end_e": -1.64, "barrier_eV": {"r²SCAN+rVV10": 0.48, "rev-vdW-DF2": 0.46, "optB88-vdW": 0.53, "spread": "0.07 eV (15%)"}, "top_eV": {"r²SCAN+rVV10": -2.91, "rev-vdW-DF2": -2.23, "optB88-vdW": -2.36, "spread": "0.68 eV (23%)"}, "reaction_energy_eV": {"r²SCAN+rVV10": -4.15, "rev-vdW-DF2": -3.29, "optB88-vdW": -3.38, "spread": "0.86 eV (21%)"}, "vibrations": "calculated", "log10_prefactor_per_second_at_250_C": 13.2}, "log10_rate_of_the_fastest_reaction_per_site_per_second": {"r²SCAN+rVV10": [4.1, 4.0, 4.0], "rev-vdW-DF2": [4.1, 4.0, 4.0], "optB88-vdW": [4.1, 4.0, 4.0], "spread": [0.0, 0.0, 0.0]}, "other_reactions": [{"equation": "Hf(OtBu)₄ → Hf(OtBu)₃* + OtBu*", "doubts": ["Some of these results are doubtful; see the notes after them."], "r²SCAN+rVV10": {"reaction_energy_eV": -3.65}, "notes_on_the_results": {"doubts": ["At 250 °C its product mostly falls back.", "On its path the molecule comes near its periodic image, so the values include that contact.", "Its reaction energy is that of a lower form of the product, to which no way was calculated."]}}]}, "Si₃N₄": {"cell": "2.33 nm², 210 atoms before the gas, 1×1 k-points and 540 eV", "whole_molecule": {"held_by": "2 bonds between its Hf and the face's N and 1 hydrogen bond between its O and the face's H", "shortest_distances_Å": {"its Hf to the face's N": 2.39, "its O to the face's H": 1.94}, "its_most_stretched_bond": "Hf–O, by 8%", "bader_charge_of_the_bound_molecule_e": -0.11, "binding_energy_eV": {"r²SCAN+rVV10": -1.5, "rev-vdW-DF2": -1.13, "optB88-vdW": -1.64, "HSE06-D3(BJ)": -1.54, "ωB97M-V": -1.7, "spread": "0.57 eV (38%)"}, "vibrations": "calculated", "desorption": {"log10_prefactor_per_second_at_250_C": 24.1, "log10_rate_constant_per_second": {"r²SCAN+rVV10": [7.4, 10.6, 12.7], "rev-vdW-DF2": [11.8, "at once", "at once"], "optB88-vdW": [5.6, 9.2, 11.6], "HSE06-D3(BJ)": [6.9, 10.2, 12.4], "ωB97M-V": [5.0, 8.6, 11.1], "spread": [6.8, null, null]}}}, "fastest_reaction_by_r²SCAN+rVV10_at_250_C": {"equation": "N–H* + Hf(OtBu)₄ → N–Hf(OtBu)₃* + tBuOH", "sort": "exchange of its OtBu with the face's N–H", "lengths_at_its_top_Å": {"N–H, parting": 1.28, "H–O, forming": 1.25, "Hf–N, forming": 2.27}, "barrier_eV": {"r²SCAN+rVV10": 0.52, "rev-vdW-DF2": 0.48, "optB88-vdW": 0.52, "HSE06-D3(BJ)": 0.53, "ωB97M-V": 0.63, "spread": "0.15 eV (29%)"}, "top_eV": {"r²SCAN+rVV10": -0.98, "rev-vdW-DF2": -0.64, "optB88-vdW": -1.12, "HSE06-D3(BJ)": -1.01, "ωB97M-V": -1.07, "spread": "0.48 eV (49%)"}, "reaction_energy_with_the_by_product_in_the_gas_eV": {"r²SCAN+rVV10": -0.61, "rev-vdW-DF2": -0.39, "optB88-vdW": -0.69, "HSE06-D3(BJ)": -0.77, "ωB97M-V": -0.72, "spread": "0.38 eV (62%)"}, "desorption_barrier_of_the_by_product_eV": {"r²SCAN+rVV10": 0.7, "rev-vdW-DF2": 0.57, "optB88-vdW": 0.77, "HSE06-D3(BJ)": 0.62, "ωB97M-V": 0.8, "spread": "0.23 eV (33%)"}, "vibrations": "calculated", "log10_prefactor_per_second_at_250_C": 13.2}, "log10_rate_of_the_fastest_reaction_per_site_per_second": {"r²SCAN+rVV10": [4.0, 2.7, 1.1], "rev-vdW-DF2": [1.0, -0.6, -1.6], "optB88-vdW": [4.1, 3.7, 2.2], "HSE06-D3(BJ)": [4.1, 3.0, 1.4], "ωB97M-V": [4.1, 3.5, 1.9], "spread": [3.1, 4.3, 3.8]}}}, "inhibitor_on_the_clean_surfaces": {"W(110)": {"cell": "1.13 nm², 64 atoms before the gas, 3×3 k-points and 510 eV", "whole_molecule": {"held_by": "6 bonds between its C and the face's W", "shortest_distances_Å": {"its C to the face's W": 2.14}, "its_most_stretched_bond": "C–C, by 18%", "bader_charge_of_the_bound_molecule_e": -1.23, "binding_energy_eV": {"r²SCAN+rVV10": -5.03, "rev-vdW-DF2": -4.49, "optB88-vdW": -4.3, "spread": "0.73 eV (15%)"}, "vibrations": "calculated", "desorption": {"log10_prefactor_per_second_at_250_C": 19.1, "log10_rate_constant_per_second": {"r²SCAN+rVV10": [-40.7, -29.2, -21.5], "rev-vdW-DF2": [-34.2, -24.0, -17.1], "optB88-vdW": [-31.9, -22.2, -15.6], "spread": [8.8, 7.0, 5.9]}}}, "fastest_reaction_by_r²SCAN+rVV10_at_250_C": {"equation": "hexyne → C₆H₉* + H*, by C–H scission", "doubts": ["Some of these results are doubtful; see the notes after them."], "sort": "scission of one of its C–H bonds", "lengths_at_its_top_Å": {"C–H, parting": 1.64}, "bader_charge_of_the_gas's_atoms_at_its_end_e": -1.89, "barrier_eV": {"r²SCAN+rVV10": 0.53, "rev-vdW-DF2": 0.49, "optB88-vdW": 0.55, "spread": "0.06 eV (11%)"}, "top_eV": {"r²SCAN+rVV10": -4.5, "rev-vdW-DF2": -3.99, "optB88-vdW": -3.75, "spread": "0.75 eV (17%)"}, "reaction_energy_eV": {"r²SCAN+rVV10": -5.15, "rev-vdW-DF2": -4.57, "optB88-vdW": -4.35, "spread": "0.80 eV (16%)"}, "vibrations": "calculated", "log10_prefactor_per_second_at_250_C": 13.4, "notes_on_the_results": {"doubts": ["By r²SCAN+rVV10 at 250 °C its H could return within a second, so its rate holds only if that H is carried off.", "Its reaction energy is that of a lower form of the product, to which no way was calculated."]}}, "log10_rate_of_the_fastest_reaction_per_site_per_second": {"r²SCAN+rVV10": [5.5, 5.4, 5.4], "rev-vdW-DF2": [5.5, 5.4, 5.4], "optB88-vdW": [5.5, 5.4, 5.4], "spread": [0.0, 0.0, 0.0]}}, "Si₃N₄": {"cell": "1.16 nm², 105 atoms before the gas, 1×1 k-points and 510 eV", "whole_molecule": {"held_by": "no bond or hydrogen bond, going by distances", "shortest_distances_Å": {"its C to the face's H": 2.4}, "bader_charge_of_the_bound_molecule_e": 0.0, "binding_energy_eV": {"r²SCAN+rVV10": -0.74, "rev-vdW-DF2": -0.69, "optB88-vdW": -0.89, "HSE06-D3(BJ)": -0.83, "ωB97M-V": -0.82, "spread": "0.20 eV (27%)"}, "vibrations": "calculated", "desorption": {"log10_prefactor_per_second_at_250_C": 16.9, "log10_rate_constant_per_second": {"r²SCAN+rVV10": [9.3, 10.7, 11.7], "rev-vdW-DF2": [9.9, 11.2, 12.1], "optB88-vdW": [7.5, 9.3, 10.5], "HSE06-D3(BJ)": [8.3, 9.9, 11.0], "ωB97M-V": [8.4, 10.0, 11.1], "spread": [2.4, 1.9, 1.6]}}}, "fastest_reaction_by_r²SCAN+rVV10_at_250_C": {"equation": "N–H* + hexyne → N–(hexyne·H)*", "doubts": ["Some of these results are doubtful; see the notes after them."], "sort": "addition of the face's N–H across its C≡C bond", "lengths_at_its_top_Å": {"N–H, parting": 1.05, "H–C, forming": 1.93, "C–N, forming": 1.87}, "bader_charge_of_the_gas's_atoms_at_its_end_e": 0.39, "barrier_eV": {"r²SCAN+rVV10": 1.89, "rev-vdW-DF2": 1.79, "optB88-vdW": 1.88, "HSE06-D3(BJ)": 1.98, "ωB97M-V": 2.16, "spread": "0.37 eV (20%)"}, "top_eV": {"r²SCAN+rVV10": 1.15, "rev-vdW-DF2": 1.1, "optB88-vdW": 0.99, "HSE06-D3(BJ)": 1.15, "ωB97M-V": 1.34, "spread": "0.35 eV (30%)"}, "reaction_energy_eV": {"r²SCAN+rVV10": -1.73, "rev-vdW-DF2": -1.67, "optB88-vdW": -1.76, "HSE06-D3(BJ)": -1.84, "ωB97M-V": -1.67, "spread": "0.17 eV (10%)"}, "vibrations": "calculated", "log10_prefactor_per_second_at_250_C": 11.1, "notes_on_the_results": {"doubts": ["Its reaction energy is that of a lower form of the product, to which no way was calculated."]}}, "log10_rate_of_the_fastest_reaction_per_site_per_second": {"r²SCAN+rVV10": [-15.0, -12.3, -10.4], "rev-vdW-DF2": [-14.4, -11.8, -10.0], "optB88-vdW": [-13.1, -10.7, -9.0], "HSE06-D3(BJ)": [-15.0, -12.3, -10.4], "ωB97M-V": [-17.3, -14.0, -11.8], "spread": [4.2, 3.3, 2.8]}, "other_reactions": [{"equation": "hexyne → C₆H₁₀*, with new covalent bonds", "doubts": ["Some of these results are doubtful; see the notes after them."], "r²SCAN+rVV10": {"reaction_energy_eV": -1.77}, "notes_on_the_results": {"doubts": ["Bonds changed as its surface was relaxed, so that may differ from its description.", "Its reaction energy is that of a lower form of the product, to which no way was calculated."]}}]}}, "inhibitor_layers": {"W(110)": {"form": "a layer of C₆H₉ from hexyne, held by C–W bonds (hexyne → C₆H₉* + ½ H₂)", "molecules_in_the_cell": 5, "molecules_per_nm2": 3.4, "height_Å": 4.8, "bonds_to_the_face": {"C–W": {"for_each_molecule": 7.0, "mean_Å": 2.26}}, "share_of_the_face_hidden_from_above": 0.96, "widest_opening_from_above_Å": 1.0, "widest_opening_with_one_missing_Å": 3.5, "energy_of_adding_the_first_eV": {"r²SCAN+rVV10": -4.07, "rev-vdW-DF2": -3.72, "optB88-vdW": -3.58, "spread": "0.49 eV (12%)"}, "loss_by_H₂O": {"equation": "C₆H₉* + H₂O → hexyne + OH*", "doubts": ["Some of these results are doubtful; see the notes after them."], "top_eV": {"rev-vdW-DF2": -0.11, "optB88-vdW": -0.09}, "note": "In r²SCAN+rVV10 its top is crossed far faster than this, and the rate is set by the escape of what leaves.", "reaction_energy_with_the_by_product_adsorbed_eV": {"rev-vdW-DF2": -1.01, "optB88-vdW": -1.09}, "reaction_energy_with_the_by_product_in_the_gas_eV": {"r²SCAN+rVV10": 2.38, "rev-vdW-DF2": 2.11, "optB88-vdW": 1.95, "spread": "0.43 eV (18%)"}, "vibrations": "calculated", "log10_rate_per_molecule_per_second": {"rev-vdW-DF2": [-16.5, -11.5, -8.2], "optB88-vdW": [-15.2, -10.1, -7.0]}, "notes_on_the_results": {"doubts": ["The layer is crowded, in that its weakest molecule gains 1.1 eV less than a lone one in r²SCAN+rVV10. Any one molecule's loss can relieve that, so a fast loss may only thin the layer."]}}}, "Si₃N₄": {"no_layer": "No layer was built, since by r²SCAN+rVV10 the whole molecule leaves within a second even at 100 °C, and no reaction that was found would leave a lasting product within an hour at 1 kPa and up to 400 °C."}}, "precursor_on_a_full_layer": {"W(110)": {"cell": "1.48 nm², with 159 atoms in the slab and its layer, 2×2 k-points and a cutoff of 540 eV", "not_searched": ["No attack on the inhibitor was searched, since none of the usual sorts suits it and this precursor."], "whole_molecule": {"held_by": "no bond or hydrogen bond, going by distances", "shortest_distances_Å": {"its H to an inhibitor's H": 2.08}, "height_of_its_Hf_above_the_undisturbed_layer's_highest_heavy_atom_Å": 3.8, "bader_charge_of_the_bound_molecule_e": 0.01, "binding_energy_eV": {"r²SCAN+rVV10": -0.86, "rev-vdW-DF2": -0.72, "optB88-vdW": -1.13, "spread": "0.41 eV (48%)"}, "vibrations": "estimated", "desorption": {"log10_rate_constant_per_second": {"r²SCAN+rVV10": [11.9, "at once", "at once"], "rev-vdW-DF2": ["at once", "at once", "at once"], "optB88-vdW": [8.7, 11.0, 12.6]}}}, "fastest_reaction_by_r²SCAN+rVV10_at_250_C": {"equation": "Hf(OtBu)₄ → C₁₆H₃₅HfO₄* + H*, by C–H scission", "doubts": ["Some of these results are doubtful; see the notes after them."], "sort": "scission of one of its C–H bonds", "lengths_at_its_top_Å": {"C–H, parting": 1.64}, "barrier_eV": {"r²SCAN+rVV10": 2.84, "rev-vdW-DF2": 2.93, "optB88-vdW": 2.94, "spread": "0.10 eV (4%)"}, "top_eV": {"r²SCAN+rVV10": 1.98, "rev-vdW-DF2": 2.21, "optB88-vdW": 1.81, "spread": "0.40 eV (20%)"}, "reaction_energy_eV": {"r²SCAN+rVV10": 1.4, "rev-vdW-DF2": 1.7, "optB88-vdW": 1.25, "spread": "0.45 eV (32%)"}, "vibrations": "estimated", "log10_prefactor_per_second_at_250_C": 10.1, "notes_on_the_results": {"doubts": ["By r²SCAN+rVV10 at 250 °C its H could return within a second, so its rate holds only if that H is carried off."]}}, "log10_rate_of_the_fastest_reaction_per_site_per_second": {"r²SCAN+rVV10": [-29.0, -24.8, -21.9], "rev-vdW-DF2": [-31.8, -27.1, -23.8], "optB88-vdW": [-27.0, -23.2, -20.5], "spread": [4.8, 3.9, 3.3]}}}, "precursor_on_a_layer_with_one_molecule_missing": {"W(110)": {"cell": "1.48 nm², with 144 atoms in the slab and its layer, 2×2 k-points and a cutoff of 540 eV", "not_searched": ["No attack on the inhibitor was searched, since none of the usual sorts suits it and this precursor."], "whole_molecule": {"held_by": "no bond or hydrogen bond, going by distances", "shortest_distances_Å": {"its H to an inhibitor's H": 2.14}, "height_of_its_Hf_above_the_undisturbed_layer's_highest_heavy_atom_Å": 2.6, "bader_charge_of_the_bound_molecule_e": -0.02, "binding_energy_eV": {"r²SCAN+rVV10": -1.07, "rev-vdW-DF2": -0.88, "optB88-vdW": -1.37, "spread": "0.49 eV (46%)"}, "vibrations": "estimated", "desorption": {"log10_prefactor_per_second_at_250_C": 20.8, "log10_rate_constant_per_second": {"r²SCAN+rVV10": [9.4, 11.6, 13.1], "rev-vdW-DF2": [11.7, "at once", "at once"], "optB88-vdW": [5.8, 8.7, 10.7], "spread": [5.9, null, null]}}}, "fastest_reaction_by_r²SCAN+rVV10_at_250_C": {"equation": "Hf(OtBu)₄ → C₁₆H₃₅HfO₄* + H*, by C–H scission", "doubts": ["Some of these results are doubtful; see the notes after them."], "sort": "scission of one of its C–H bonds", "lengths_at_its_top_Å": {"C–H, parting": 1.39}, "barrier_eV": {"r²SCAN+rVV10": 1.08, "rev-vdW-DF2": 1.2, "optB88-vdW": 1.35, "spread": "0.27 eV (25%)"}, "top_eV": {"r²SCAN+rVV10": 0.01, "rev-vdW-DF2": 0.32, "optB88-vdW": -0.02, "spread": "0.34 eV"}, "reaction_energy_eV": {"r²SCAN+rVV10": -1.3, "rev-vdW-DF2": -0.92, "optB88-vdW": -1.26, "spread": "0.38 eV (29%)"}, "vibrations": "estimated", "log10_prefactor_per_second_at_250_C": 10.7, "notes_on_the_results": {"doubts": ["By r²SCAN+rVV10 at 250 °C its H could return within a second, so its rate holds only if that H is carried off.", "Its saddle wasn't followed down to the reactants and the products.", "The search took the layer to a lower form. Relaxed alone in r²SCAN+rVV10, it lies 0.11 eV lower for the products on the surface, and that energy counts from it. No barrier to the layer's change was calculated."]}}, "log10_rate_of_the_fastest_reaction_per_site_per_second": {"r²SCAN+rVV10": [-4.1, -4.6, -4.8], "rev-vdW-DF2": [-7.8, -7.5, -7.3], "optB88-vdW": [-3.8, -4.3, -4.6], "spread": [4.0, 3.2, 2.7]}, "other_reactions": [{"equation": "Hf(OtBu)₄ → Hf(OtBu)₃* + OtBu*", "r²SCAN+rVV10": {"reaction_energy_eV": 0.62}, "notes_on_the_results": {"doubts": ["At 250 °C its product mostly falls back."]}}]}}, "comparison": {"about": "These are calculated steps on ideal slabs, and no forecast of whether or where a film grows, even where the methods agree. A rule that we built on such steps called 22 of 50 published cases of selective deposition rightly (44%), where always saying “no selectivity” gets 25. What follows comes from the same states as the rates above. The precursor's uptake is how often an empty site gains it for at least a second. Where the bound molecule stays that long, every collision is assumed to count, less any that a calculated saddle before that state turns back. Otherwise it's the collisions times the chance of its likeliest reaction that leaves its central atom there. It has a range where a product can fall back or carry that atom off, or where the whole molecule, if it ignored its neighbours, would fill most sites but leaves within a second, as the further step that uses that state up takes a second or no time. Where r²SCAN+rVV10 has a by-product leave within that second, its calculated exit is the further step, and gives no range. By our own criterion the inhibitor stays where a lone molecule takes the layer's form within 100 s at 100 Pa, and then can't return to the gas within a second. A form that loses an H to a metal, or an acidic one to a bare metallic nitride's N or a metal's adsorbed O (whose hop to the metal is assumed), stays instead unless it's over 0.2 eV uphill in free energy, with that H adsorbed or gone as H₂ at 0.1 Pa, and always where we lack the H's energy. The layer is then taken to be complete, unless heat removes one of its molecules, or takes one over the top of a scission on a metal (other than a β hydrogen's), within a second, which may only thin it, and the precursor then has no rate. Nor has it where a form that wouldn't last crosses such a top, or loses one of two fragments other than H, sooner than it returns to the gas. Otherwise, where no form stays the surface is taken to be clean, though a few molecules may still break there, and where only another form does, whose layer wasn't calculated, the precursor has no rate. A layer is full by our own cut-off on what a further molecule gains, and a missing molecule's site is as it was before the inhibitor came. Further bonds, cross-links and reactions of a molecule's leftover ligands are left out, and only a few sorts of loss were searched. A form that has given off a by-product is assumed not to return, though on a hydroxylated oxide it might, by taking a neighbouring OH's proton.", "the_inhibitor's_fate": {"W(110)": {"note": "These leave out its decomposition, which has no calculated rate.", "r²SCAN+rVV10": ["stays unless it decomposes", "stays unless it decomposes", "stays unless it decomposes"], "rev-vdW-DF2": ["stays unless it decomposes", "stays unless it decomposes", "stays unless it decomposes"], "optB88-vdW": ["stays unless it decomposes", "stays unless it decomposes", "stays unless it decomposes"]}, "Si₃N₄": {"r²SCAN+rVV10": ["reacts too slowly to stay", "reacts too slowly to stay", "reacts too slowly to stay"], "rev-vdW-DF2": ["reacts too slowly to stay", "reacts too slowly to stay", "reacts too slowly to stay"], "optB88-vdW": ["reacts too slowly to stay", "reacts too slowly to stay", "reacts too slowly to stay"], "HSE06-D3(BJ)": ["reacts too slowly to stay", "reacts too slowly to stay", "reacts too slowly to stay"], "ωB97M-V": ["reacts too slowly to stay", "reacts too slowly to stay", "reacts too slowly to stay"]}}, "log10_of_the_precursor's_uptake_on_W(110)_over_that_on_Si₃N₄": {"without the inhibitor": {"r²SCAN+rVV10": [0.0, 1.4, 2.8], "rev-vdW-DF2": [3.1, 4.6, 5.6], "optB88-vdW": [0.0, 0.3, 1.7], "spread": [3.1, 4.3, 3.9]}}, "at_250_C": {"the inhibitor": "By r²SCAN+rVV10, on W(110) the inhibitor stays unless it decomposes, and on Si₃N₄ it reacts too slowly to stay. On W(110) no rate is given for the layer's loss by heat.", "without the inhibitor": "By r²SCAN+rVV10, on W(110) the precursor binds by 3.4 eV and stays, and is assumed to be taken up at every collision, which is an upper limit, as any barrier on its way in is left out. On Si₃N₄ the precursor is taken up by reacting (N–H* + Hf(OtBu)₄ → N–Hf(OtBu)₃* + tBuOH), at about 10^3 s⁻¹. Its calculated uptake is at least tenfold faster on W(110) by r²SCAN+rVV10 and rev-vdW-DF2, but within tenfold on the two by optB88-vdW. It's over 1 s⁻¹ on both by r²SCAN+rVV10 and optB88-vdW."}}, "run_times": {"about": "Measured hours of all the calculations that this pair draws on, most of which other records share. A card is a GPU.", "programs": ["dft", "dft", "PET-MAD-S 1.6.0", "simple-dftd3 1.7"], "r²SCAN+rVV10": {"core_hours": 2092.68}, "rev-vdW-DF2": {"core_hours": 150.15}, "optB88-vdW": {"core_hours": 179.79}, "HSE06-D3(BJ)": {"core_hours": 1.1, "card_hours": 0.08}, "ωB97M-V": {"core_hours": 1.82, "card_hours": 0.2}, "searches, and other runs": {"core_hours": 416.86, "card_hours": 0.19}}}